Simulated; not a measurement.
{"series": "Permittivity and gap: rutile TiO₂ with n times 1 Be for Ti and 1 W for Ti, in the lowest arrangement found, stress-free", "what_changes": "the share", "about": "These values are gathered from the members' own records, and the series may have further members that aren't given here. A pair of members is compared in the methods that have both. The methods disagree on it if two put it in opposite orders, each by more than any stated margin, and it's otherwise too close to tell if one is within that margin. Signs are counted likewise. A percentage is null where the mean size is within the margin. Agreement between methods doesn't show that they're right.", "quantities": [{"quantity": "1000 over the mean static permittivity", "methods_and_checks": [{"for": ["n = 0"], "about": "DFT in VASP at 0 K, in small ordered cells, from structures that the learned potential PET-MAD proposed. Each functional has its own relaxations. A ferroelectric cell's permittivity is that of one frozen domain. So a dopant or strain that makes it more polar can lower it here, and yet raise it at room temperature, by bringing the Curie point nearer. No such permittivity has a check against measurements. Of the checks against measurements that bear on such cells, r²SCAN+rVV10 passed 1 and missed 2, as the members' records say. Undoped rutile TiO₂ is much too soft here. Its permittivity in r²SCAN+rVV10 is about 270 along a and 440 along c, against a measured 90 and 167 at room temperature, and 115 and 251 at 4 K (Samara and Peercy). So it probably turns polar too readily with strain or dopants. In PBEsol even the stress-free crystal distorts, by its vibration at (½, ½, ¼), which the real one doesn't."}, {"for": ["n = 1 in 16 formula units, Ti₁₄BeWO₃₂", "n = 1 in 8 formula units, Ti₆BeWO₁₆"], "about": "DFT in VASP at 0 K, in small ordered cells, from structures that the learned potential PET-MAD proposed. Each functional has its own relaxations. A ferroelectric cell's permittivity is that of one frozen domain. So a dopant or strain that makes it more polar can lower it here, and yet raise it at room temperature, by bringing the Curie point nearer. No such permittivity has a check against measurements. Of the checks against measurements that bear on such cells, r²SCAN+rVV10 passed 1 and missed 3, as the members' records say. It missed the check of changes with doping and alloying. A doped cell is one arrangement in one shape of cell, either of which can decide the sign of a change. Undoped rutile TiO₂ is much too soft here. Its permittivity in r²SCAN+rVV10 is about 270 along a and 440 along c, against a measured 90 and 167 at room temperature, and 115 and 251 at 4 K (Samara and Peercy). So it probably turns polar too readily with strain or dopants. In PBEsol even the stress-free crystal distorts, by its vibration at (½, ½, ¼), which the real one doesn't."}], "members": [{"member": "n = 0", "note": "Its own record lists a doubt.", "r²SCAN+rVV10": 3.1, "PBEsol": 2.1, "LDA": 4.1}, {"member": "n = 1 in 16 formula units, Ti₁₄BeWO₃₂", "note": "By formal charges, its ions' shifts give a polarisation in µC/cm² of 15.1 in r²SCAN+rVV10, 15.2 in PBEsol and 15.4 in the LDA. Its own record lists a doubt.", "r²SCAN+rVV10": 8.2, "PBEsol": 6.0, "LDA": 9.0}, {"member": "n = 1 in 8 formula units, Ti₆BeWO₁₆", "note": "By formal charges, its ions' shifts give a polarisation in µC/cm² of 20.8 in r²SCAN+rVV10, 22 in PBEsol and 22.3 in the LDA. Its own record lists a doubt.", "r²SCAN+rVV10": 18.2, "PBEsol": 16.2, "LDA": 16.9}], "agreement": {"margin": 0.4, "all methods": {"on_each_member's_sign": {"agree": 3, "disagree": 0}, "on_each_pair's_order": {"agree": 3, "disagree": 0}}, "PBEsol against r²SCAN+rVV10": {"on_each_member's_sign": {"agree": 3, "disagree": 0}, "on_each_pair's_order": {"agree": 3, "disagree": 0}, "mean_difference": -1.73, "mean_absolute_difference_as_percent_of_the_mean_size": 17.6, "mean_absolute_difference_in_changes_between_members_as_percent_of_their_mean_size": 7.9}, "LDA against r²SCAN+rVV10": {"on_each_member's_sign": {"agree": 3, "disagree": 0}, "on_each_pair's_order": {"agree": 3, "disagree": 0}, "mean_difference": 0.167, "mean_absolute_difference_as_percent_of_the_mean_size": 10.5, "mean_absolute_difference_in_changes_between_members_as_percent_of_their_mean_size": 15.2}}}, {"quantity": "the permittivity between fields of ±1 MV/cm along the most polarisable axis", "methods_and_checks": [{"for": ["n = 0"], "about": "DFT in VASP at 0 K, in small ordered cells, from structures that the learned potential PET-MAD proposed. Each functional has its own relaxations. Of the checks against measurements that bear on such cells, r²SCAN+rVV10 passed none and missed 1, as the members' records say."}, {"for": ["n = 1 in 16 formula units, Ti₁₄BeWO₃₂", "n = 1 in 8 formula units, Ti₆BeWO₁₆"], "about": "DFT in VASP at 0 K, in small ordered cells, from structures that the learned potential PET-MAD proposed. Each functional has its own relaxations. Of the checks against measurements that bear on such cells, r²SCAN+rVV10 passed none and missed 1, as the members' records say. A doped cell is one arrangement in one shape of cell, either of which can decide the sign of a change."}], "members": [{"member": "n = 0", "note": "Its own record lists a doubt.", "r²SCAN+rVV10": 304.0, "PBEsol": 415.0, "LDA": 272.0}, {"member": "n = 1 in 16 formula units, Ti₁₄BeWO₃₂", "note": "Its own record lists a doubt.", "r²SCAN+rVV10": 139.0, "PBEsol": 178.0, "LDA": 132.0}, {"member": "n = 1 in 8 formula units, Ti₆BeWO₁₆", "note": "Its own record lists a doubt.", "r²SCAN+rVV10": 64.1, "PBEsol": 73.5, "LDA": 73.6}], "agreement": {"margin": 8.2, "all methods": {"on_each_member's_sign": {"agree": 3, "disagree": 0}, "on_each_pair's_order": {"agree": 3, "disagree": 0}}, "PBEsol against r²SCAN+rVV10": {"on_each_member's_sign": {"agree": 3, "disagree": 0}, "on_each_pair's_order": {"agree": 3, "disagree": 0}, "mean_difference": 53.1, "mean_absolute_difference_as_percent_of_the_mean_size": 31.4, "mean_absolute_difference_in_changes_between_members_as_percent_of_their_mean_size": 42.4}, "LDA against r²SCAN+rVV10": {"on_each_member's_sign": {"agree": 3, "disagree": 0}, "on_each_pair's_order": {"agree": 3, "disagree": 0}, "mean_difference": -9.83, "mean_absolute_difference_as_percent_of_the_mean_size": 9.6, "mean_absolute_difference_in_changes_between_members_as_percent_of_their_mean_size": 17.3}}}, {"quantity": "the gap, in eV", "methods_and_checks": [{"for": ["n = 0"], "about": "DFT in VASP at 0 K, in small ordered cells, from structures that the learned potential PET-MAD proposed. Each functional has its own relaxations, but for the hybrids and any G₀W₀, which are on the r²SCAN+rVV10 structures. Of the checks against measurements that bear on such cells, HSE06 passed 1 and missed none, as the members' records say."}, {"for": ["n = 1 in 16 formula units, Ti₁₄BeWO₃₂", "n = 1 in 8 formula units, Ti₆BeWO₁₆"], "about": "DFT in VASP at 0 K, in small ordered cells, from structures that the learned potential PET-MAD proposed. Each functional has its own relaxations, but for the hybrids and any G₀W₀, which are on the r²SCAN+rVV10 structures. Of the checks against measurements that bear on such cells, HSE06 passed 1 and missed none, as the members' records say. A doped cell is one arrangement in one shape of cell, either of which can decide the sign of a change."}], "members": [{"member": "n = 0", "note": "Its own record lists a doubt.", "r²SCAN+rVV10": 2.21, "PBEsol": 1.87, "LDA": 1.84, "HSE06": 3.4, "dielectric-dependent hybrid": 3.0, "G₀W₀": 3.56}, {"member": "n = 1 in 16 formula units, Ti₁₄BeWO₃₂", "note": "Its own record lists a doubt.", "r²SCAN+rVV10": 2.35, "PBEsol": 1.99, "LDA": 1.96, "HSE06": 3.54, "dielectric-dependent hybrid": 3.26}, {"member": "n = 1 in 8 formula units, Ti₆BeWO₁₆", "note": "Its own record lists a doubt.", "r²SCAN+rVV10": 2.64, "PBEsol": 2.26, "LDA": 2.2, "HSE06": 3.78, "dielectric-dependent hybrid": 3.66}], "agreement": {"margin": 0.02, "all methods": {"on_each_member's_sign": {"agree": 3, "disagree": 0}, "on_each_pair's_order": {"agree": 3, "disagree": 0}}, "PBEsol against r²SCAN+rVV10": {"on_each_member's_sign": {"agree": 3, "disagree": 0}, "on_each_pair's_order": {"agree": 3, "disagree": 0}, "mean_difference": -0.36, "mean_absolute_difference_as_percent_of_the_mean_size": 15.0, "mean_absolute_difference_in_changes_between_members_as_percent_of_their_mean_size": 9.3}, "LDA against r²SCAN+rVV10": {"on_each_member's_sign": {"agree": 3, "disagree": 0}, "on_each_pair's_order": {"agree": 3, "disagree": 0}, "mean_difference": -0.4, "mean_absolute_difference_as_percent_of_the_mean_size": 16.7, "mean_absolute_difference_in_changes_between_members_as_percent_of_their_mean_size": 16.3}, "HSE06 against r²SCAN+rVV10": {"on_each_member's_sign": {"agree": 3, "disagree": 0}, "on_each_pair's_order": {"agree": 3, "disagree": 0}, "mean_difference": 1.17, "mean_absolute_difference_as_percent_of_the_mean_size": 48.9, "mean_absolute_difference_in_changes_between_members_as_percent_of_their_mean_size": 11.6}, "dielectric-dependent hybrid against r²SCAN+rVV10": {"on_each_member's_sign": {"agree": 3, "disagree": 0}, "on_each_pair's_order": {"agree": 3, "disagree": 0}, "mean_difference": 0.907, "mean_absolute_difference_as_percent_of_the_mean_size": 37.8, "mean_absolute_difference_in_changes_between_members_as_percent_of_their_mean_size": 53.5}}}]}